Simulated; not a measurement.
{"formula": "Sn2Ta2O7", "space_group": "Fd-3m", "property": "formation and cohesive energy", "units": {"formation energy": "eV per atom", "cohesive energy": "eV per atom"}, "notes": ["These energies are for 0 K, without zero-point motion, and without spin–orbit coupling unless their method names it.", "The starting structure is a calculated one from the Materials Project, with 22 atoms in the primitive cell.", "A method without structure_from relaxed the crystal itself. Its time sums all of its runs on this crystal, with any search of magnetic orders. A method with structure_from starts from that ground state, whose runs its time leaves out, and so does one with relaxed_again_from, which then relaxes the crystal by its own method. Runs on elements and free atoms, which many crystals share, are mostly left out too. Machines differ, so like runs' times can differ severalfold. K-points are counted before symmetry."], "calculated": {"the local density approximation": [{"method": "LDA", "program": "our DFT code", "notes": ["Its PAW files were made for PBE, and in tests two programs' LDA formation energies typically differed by 0.01 eV per atom, and by 0.02 in oxides."], "values": {"formation energy": -2.509}, "vCPU_hours": 0.051, "longest_run": "Our DFT code, LDA single point (22 atoms, 3×3×3 k-mesh, spin-polarised): 14 s on 4 vCPUs (Intel Xeon)"}], "GGAs": [{"method": "BLYP", "program": "our DFT code", "values": {"formation energy": -2.333}, "vCPU_hours": 0.049, "longest_run": "Our DFT code, BLYP single point (22 atoms, 3×3×3 k-mesh, spin-polarised): 12 s on 4 vCPUs (Intel Xeon)"}, {"method": "PBE", "program": "VASP 6.6.1", "values": {"formation energy": -2.206}}, {"method": "PBE", "program": "our DFT code", "values": {"formation energy": -2.206}, "vCPU_hours": 0.046, "longest_run": "Our DFT code, PBE single point (22 atoms, 3×3×3 k-mesh, spin-polarised): 12 s on 4 vCPUs (Intel Xeon)"}, {"method": "PBEsol", "program": "our DFT code", "values": {"formation energy": -2.262}, "vCPU_hours": 0.059, "longest_run": "Our DFT code, PBEsol single point with band energies (22 atoms, 3×3×3 k-mesh, bands at 21 k-points): 15 s on 4 vCPUs (Intel Xeon)"}, {"method": "PBEsol", "program": "VASP 6.6.1", "values": {"formation energy": -2.266}}, {"method": "revPBE", "program": "our DFT code", "values": {"formation energy": -2.057}, "vCPU_hours": 0.056, "longest_run": "Our DFT code, revPBE single point (22 atoms, 3×3×3 k-mesh, spin-polarised): 14 s on 4 vCPUs (Intel Xeon)"}, {"method": "RPBE", "program": "our DFT code", "values": {"formation energy": -2.048}, "vCPU_hours": 0.07, "longest_run": "Our DFT code, RPBE single point with band energies (22 atoms, 3×3×3 k-mesh, bands at 21 k-points): 16 s on 4 vCPUs (Intel Xeon)"}], "GGAs with dispersion forces": [{"method": "BEEF-vdW", "program": "VASP 6.6.1", "values": {"formation energy": -2.237}}, {"method": "optB86b-vdW", "program": "VASP 6.6.1", "values": {"formation energy": -2.377}}, {"method": "optB88-vdW", "program": "VASP 6.6.1", "values": {"formation energy": -2.469}}, {"method": "PBE+D3", "program": "our DFT code", "values": {"formation energy": -2.24}, "vCPU_hours": 0.061, "longest_run": "Our DFT code, PBE+D3 single point (22 atoms, 3×3×3 k-mesh, spin-polarised): 12 s on 4 vCPUs (Intel Xeon)"}, {"method": "rev-vdW-DF2", "program": "VASP 6.6.1", "values": {"formation energy": -2.372}}, {"method": "revPBE+D3", "program": "our DFT code", "values": {"formation energy": -2.132}, "vCPU_hours": 0.061, "longest_run": "Our DFT code, revPBE+D3 single point (22 atoms, 3×3×3 k-mesh, spin-polarised): 14 s on 4 vCPUs (Intel Xeon)"}, {"method": "rVV10", "program": "VASP 6.6.1", "values": {"formation energy": -2.435}}, {"method": "vdW-DF-cx", "program": "VASP 6.6.1", "values": {"formation energy": -2.305}}, {"method": "vdW-DF2", "program": "VASP 6.6.1", "values": {"formation energy": -2.559}}, {"method": "vdW-DF3-opt2", "program": "VASP 6.6.1", "values": {"formation energy": -2.404}}], "meta-GGAs": [{"method": "LAK", "program": "VASP 6.6.1", "values": {"formation energy": -2.44}}, {"method": "MS2", "program": "VASP 6.6.1", "values": {"formation energy": -2.204}}, {"method": "r²SCAN", "program": "our DFT code", "values": {"formation energy": -2.362, "cohesive energy": 6.21}, "vCPU_hours": 0.048, "longest_run": "Our DFT code, r²SCAN single point with band energies (22 atoms, 3×3×3 k-mesh, bands at 21 k-points): 9 s on 4 vCPUs (AMD EPYC)"}, {"method": "r²SCAN", "program": "VASP 6.6.1", "values": {"formation energy": -2.373, "cohesive energy": 6.18}}, {"method": "r²SCAN", "program": "ABINIT 10.8.3", "notes": ["With this program's PAW files, the formation energies of some oxides, nitrides and fluorides lay 0.04 to 0.07 eV per atom from another program's in tests."], "values": {"formation energy": -2.362}}, {"method": "r²SCAN+D3", "program": "our DFT code", "values": {"formation energy": -2.384}, "vCPU_hours": 0.072, "longest_run": "Our DFT code, r²SCAN+D3 single point with band energies (22 atoms, 3×3×3 k-mesh, bands at 21 k-points): 18 s on 4 vCPUs (Intel Xeon)"}, {"method": "r²SCAN+D4", "program": "our DFT code", "values": {"formation energy": -2.406}, "vCPU_hours": 0.054, "longest_run": "Our DFT code, r²SCAN+D4 single point (22 atoms, 3×3×3 k-mesh, spin-polarised): 14 s on 4 vCPUs (Intel Xeon)"}, {"method": "r²SCAN+rVV10", "program": "our DFT code", "values": {"formation energy": -2.415, "cohesive energy": 6.37}, "vCPU_hours": 0.069, "longest_run": "Our DFT code, r²SCAN+rVV10 single point (22 atoms, 3×3×3 k-mesh, spin-polarised): 17 s on 4 vCPUs (Intel Xeon)"}, {"method": "SCAN", "program": "VASP 6.6.1", "values": {"formation energy": -2.329}}, {"method": "r²SCAN+rVV10, corrected for spin–orbit coupling", "program": "our DFT code", "structure_from": "r²SCAN+rVV10", "spin_orbit_shift_from": {"formation energy": "r²SCAN+rVV10+SOC in our DFT code"}, "values": {"formation energy": -2.406}, "vCPU_hours": 0.16, "longest_run": "Our DFT code, r²SCAN+rVV10+SOC single point with band energies (22 atoms, 3×3×3 k-mesh, bands at 6 k-points): 37 s on 16 vCPUs (Intel Xeon)"}, {"method": "r²SCAN, corrected for spin–orbit coupling", "program": "our DFT code", "structure_from": "r²SCAN", "spin_orbit_shift_from": {"formation energy": "r²SCAN+SOC in our DFT code"}, "values": {"formation energy": -2.353}, "vCPU_hours": 0.031, "longest_run": "Our DFT code, r²SCAN+SOC single point with band energies (22 atoms, 3×3×3 k-mesh, bands at 6 k-points): 7 s on 16 vCPUs (AMD EPYC)"}], "hybrid functionals": [{"method": "B3LYP", "program": "our DFT code", "values": {"formation energy": -2.386}, "vCPU_hours": 0.28, "longest_run": "Our DFT code, B3LYP relaxation (22 atoms, 16 k-points, 5 steps): 31 s on 16 vCPUs (AMD EPYC)"}, {"method": "HSE06", "program": "our DFT code", "values": {"formation energy": -2.209}, "vCPU_hours": 0.59, "longest_run": "Our DFT code, HSE06 relaxation (22 atoms, 16 k-points, 4 steps): 82 s on 16 vCPUs (Intel Xeon)"}, {"method": "HSE06", "program": "VASP 6.6.1", "values": {"formation energy": -2.208}}, {"method": "HSE06+D3", "program": "our DFT code", "values": {"formation energy": -2.218}, "vCPU_hours": 0.28, "longest_run": "Our DFT code, HSE06+D3 relaxation (22 atoms, 16 k-points, 4 steps): 25 s on 16 vCPUs (AMD EPYC)"}, {"method": "HSEsol", "program": "our DFT code", "values": {"formation energy": -2.274}, "vCPU_hours": 0.58, "longest_run": "Our DFT code, HSEsol relaxation (22 atoms, 16 k-points, 4 steps): 77 s on 16 vCPUs (Intel Xeon)"}, {"method": "PBE0", "program": "our DFT code", "values": {"formation energy": -2.227}, "vCPU_hours": 0.57, "longest_run": "Our DFT code, PBE0 relaxation (22 atoms, 16 k-points, 4 steps): 90 s on 16 vCPUs (Intel Xeon)"}, {"method": "r²SCAN0", "program": "our DFT code", "values": {"formation energy": -2.33}, "vCPU_hours": 0.36, "longest_run": "Our DFT code, r²SCAN0 relaxation (22 atoms, 16 k-points, 5 steps): 37 s on 16 vCPUs (AMD EPYC)"}, {"method": "r²SCANh", "program": "our DFT code", "values": {"formation energy": -2.348}, "vCPU_hours": 0.39, "longest_run": "Our DFT code, r²SCANh single point with band energies (22 atoms, 3×3×3 k-mesh, bands at 2 k-points): 47 s on 16 vCPUs (Intel Xeon)"}, {"method": "HSE06, corrected for spin–orbit coupling", "program": "our DFT code", "structure_from": "HSE06", "spin_orbit_shift_from": {"formation energy": "r²SCAN+SOC in our DFT code"}, "values": {"formation energy": -2.2}, "vCPU_hours": 1.8, "longest_run": "Our DFT code, HSE06+SOC single point with band energies (22 atoms, 16 k-points, bands at 1 k-point): 3.3 min on 32 vCPUs (Intel Xeon)"}]}, "without_a_value": [{"methods": ["AM05 in VASP"], "why": "It ran, and gave no value of this that we count. Its report says: Elemental O couldn't be calculated in AM05, so there is no formation energy."}, {"methods": ["revTPSS in VASP"], "why": "Our set-up doesn't run it."}, {"methods": ["r²SCAN-L in VASP"], "why": "Our set-up doesn't run it."}, {"methods": ["OFR2 in VASP"], "why": "Our set-up doesn't run it."}]}